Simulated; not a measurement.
{"formula": "MgHfO3", "space_group": "R3c", "property": "band gap's change with temperature", "method": {"name": "the non-adiabatic theory of Allen, Heine and Cardona, with r²SCAN's electrons and harmonic phonons from displaced atoms in a supercell, and a learned potential's thermal expansion", "program": "VASP 6.6.1, with our DFT code for the Born charges, the electronic permittivity and the expansion's effect on the gap; UPET 0.3.1 for the learned potentials; phonopy 4.13.0 to test the phonons; and our own scripts for the force constants, the longest polar waves, Fröhlich's estimate and the expansion", "known_error": "In our tests on tetrahedral group IV, III–V and II–VI semiconductors, 12 slopes near 300 K were typically 12% off measurement, mostly too gentle, and 15 zero-point shifts 40% off (most against the values in Miglio et al., arXiv:2011.12765), mostly too large in size, but other crystals may err far more: in LiH the method missed nearly all of the gap's measured fall from 0 to 300 K."}, "notes": ["Each shift, and each change of the cell, is from the static crystal, whose atoms are at rest. A band edge's shift is positive upward in energy. The edges' wave vectors are the ground state's, and a real or warm crystal may order its valleys otherwise. Excitons, spin–orbit coupling and the phonons' anharmonicity are left out.", "The thermal expansion is by the quasi-harmonic approximation to first order, in the learned potential PET-OMAD, on a structure that the potential relaxed and DFT didn't. Its strains are put on the cell that is given, and DFT gives their effect on the gap.", "Such potentials' expansions are typically 10 to 20% off measurement, and sometimes far more, and they often err on which axis expands more.", "The phonons were calculated in one supercell, of 80 atoms and with one wave vector for its electrons, and interpolated to a mesh of 14×14×14, with a correction for longer polar waves.", "A broadening of the levels by 20 meV leaves the polar phonons' part of the slope unsure by about 20%, and usually too steep.", "The interpolation has the atoms' dipoles but not their quadrupoles, which overstates the piezoelectric coupling to sound, and can steepen the gap's fall by a few hundredths of a meV/K.", "With Hf, spin–orbit coupling can change an edge and its shift.", "Fröhlich's binding, αħω, is what the field of the polar phonons alone would give a carrier at its band edge, and is only for comparison. Its mass is the square of the mean of √m over directions and over the edge's bands, a polar phonon's energy from the edge.", "A band edge's k is in the reciprocal vectors of the cell that is given.", "The gap at 300 K is the ground state's gap without spin–orbit coupling plus the shift, so it has that gap's error.", "The remaining notes are on the crystal's structure and ground state.", "The gap in r²SCAN is typically 20 to 30% too narrow, by our tests."], "caution": "Some of these results are doubtful; see the notes after them.", "values": {"slope_at_300_K_meV_per_K": -1.05, "zero_point_shift_meV": -659, "shift_at_300_K_meV": -826, "change_from_0_to_300_K_meV": -167, "band_gap_at_300_K_in_r²SCAN_eV": 5.09, "by_vibrations_at_a_fixed_lattice": {"slope_at_300_K_meV_per_K": -0.96, "zero_point_shift_meV": -625, "shift_at_300_K_meV": -779}, "by_thermal_expansion": {"slope_at_300_K_meV_per_K": -0.09, "zero_point_shift_meV": -34, "shift_at_300_K_meV": -47}, "valence_edge_at_a_fixed_lattice": {"at": "a point near k = (0.01, 0.04, 0.37)", "slope_at_300_K_meV_per_K": 0.47, "zero_point_shift_meV": 332, "shift_at_300_K_meV": 408}, "conduction_edge_at_a_fixed_lattice": {"at": "Γ", "slope_at_300_K_meV_per_K": -0.49, "zero_point_shift_meV": -293, "shift_at_300_K_meV": -371}, "frohlich_coupling": {"hole": 5.0, "electron": 2.3}, "frohlich_binding_meV": {"hole": 403, "electron": 186}, "frohlich_mass_m_e": {"hole": 3.7, "electron": 0.8}, "mean_electronic_permittivity": 3.8, "mean_static_permittivity": 15.8, "mean_polar_phonon_meV": 81, "mean_phonon_meV": 46, "rms_displacement_along_one_axis_pm": {"O": {"0 K": 5.2, "300 K": 7.0}, "Mg": {"0 K": 4.9, "300 K": 7.1}, "Hf": {"0 K": 2.7, "300 K": 5.4}}, "volume_change_in_a_learned_potential_percent": {"0 K": 0.87, "300 K": 1.28}, "axes_change_at_300_K_in_a_learned_potential_percent": {"a": 0.33, "c": 0.62}}, "structure": {"cell": {"a": 5.262, "c": 14.206}, "sites": [["Mg", "6a", 0, 0, 0], ["Hf", "6a", 0, 0, 0.2106], ["O", "18b", 0.0345, 0.3618, 0.2739]], "relaxed_in": "r²SCAN", "starting_structure": "a calculated one, made by putting other elements into a structure from the Materials Project or the Crystallography Open Database and relaxing it with the learned potential PET-OMat"}, "ground_state": {"method": "r²SCAN", "program": "our DFT code", "energy_above_hull_meV_per_atom": 32, "band_gap_eV": 5.91, "band_gap_with_spin_orbit_eV": 5.84, "magnetic_order": "none"}, "notes_on_the_results": {"notes": ["A second learned potential, PET-MAD, gives its own expansion, likewise of a structure that it relaxed, which moves the gap by −39 meV at 0 K and −53 meV at 300 K, with a slope of −0.102 meV/K.", "Halving that mesh moves the shifts at 0 and 300 K by 16 and 15 meV, and the slope by 0.02 meV/K.", "Another valley lies close to the conduction edge, and may shift differently.", "The valence edge's shift was taken 0.07 Å⁻¹ from it, at the nearest point that the sums' meshes hold, which makes it less sure.", "In VASP's runs for the vibrations, the gap between the wave vectors of the ground state's edges is 5.92 eV before any shift."]}, "run_times": {"this_property": ["Our DFT code, r²SCAN single point, 8 runs (10 atoms): from 6 s (108 k-points) to 14 s (7×7×7 k-mesh) on 4 vCPUs (AMD EPYC), summing to 96 s.", "Our DFT code, r²SCAN DFPT permittivity and Born charges with their ground state (10 atoms, 108 k-points, further k-points of its own for the field's response): 11 s on 4 vCPUs (AMD EPYC 9R45).", "The learned potential PET-OMAD, relaxation, and quasi-harmonic phonons in supercells (10-atom unit cell): 97 s on 4 vCPUs (AMD EPYC).", "Our DFT code, r²SCAN single point with band energies, 7 runs (10 atoms, 108 k-points): from 8 s to 13 s (both of those: bands at 41 k-points) on 4 vCPUs (AMD EPYC), summing to 76 s.", "The learned potential PET-MAD, relaxation, and quasi-harmonic phonons in supercells (10-atom unit cell): 2.1 min on 4 vCPUs (AMD EPYC).", "Our DFT code, r²SCAN single point with band energies, 6 runs (10 atoms, 108 k-points): from 6 s (bands at 1 k-point) to 8 s (bands at 30 k-points) on 4 vCPUs (AMD EPYC), summing to 41 s."]}}